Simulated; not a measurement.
{"formula": "Ca3PN", "space_group": "Pm-3m", "property": "surface energy and band edges", "of": {"face": "(2 1 0)", "terminations": ["half a plane of Ca2N, with CaP at 1.05 Å beneath it as cut", "half a plane of Ca2N, with CaP at 1.05 Å beneath it as cut"]}, "method": {"name": "r²SCAN on a slab", "program": "dft"}, "notes": ["The cut leaves half of one plane on each side, and a face that ends in a whole plane can have very different values.", "The cut breaks 20.3 Ca–P (3.32 Å) and 6.1 Ca–N (2.35 Å) bonds per nm², for the two new faces together.", "The slab's two sides end in the same planes, but their atoms may lie differently, so its energy and stress are their means, and any pair of numbers has one for each.", "The slab is bare and stoichiometric. A learned potential (PET-OMat) chose its cut and starting positions, from which r²SCAN relaxed it, with its middle held.", "The remaining notes are on the crystal's structure and ground state.", "A real form can lie above another if it is made at high pressure or temperature. DFT can also misrank two forms, as r²SCAN puts rutile above anatase, and hcp Co above bcc.", "The gap in r²SCAN is typically 20 to 30% too narrow, by our tests."], "caution": "Some of these results are doubtful; see the notes after them.", "values": {"mean_surface_energy_J_per_m2": null, "ionisation_energy_eV": null, "electron_affinity_eV": null}, "structure": {"cell": {"a": 4.699}, "sites": [["Ca", "3c", 0, 0.5, 0.5], ["P", "1a", 0, 0, 0], ["N", "1b", 0.5, 0.5, 0.5]], "relaxed_in": "r²SCAN", "starting_structure": "a calculated one from the Materials Project", "slab": {"atoms": 90, "thickness_A": 18.9, "surface_cell": {"a": 4.7, "b": 21.02, "gamma": 90.0}}}, "ground_state": {"method": "r²SCAN", "program": "dft", "energy_above_hull_meV_per_atom": 28, "magnetic_order": "none"}, "notes_on_the_results": {"notes": ["More than 3.5 Å below the face, neighbouring atoms move 0.5 Å against each other as the slab relaxes, so it may no longer be a piece of this crystal. So its figures are unreliable, and none is given as a value.", "The remaining notes are on the crystal's structure and ground state.", "The crystal lies 28 meV per atom above another structure of this formula, one built by analogy with a form of Ca₃AsN, in space group Pnma."], "on_the_method": {"known_error": "None applies, since it gives no value."}}, "run_times": {"this_property": ["The learned potential PET-OMat, first guess at the structure, which DFT may not use (5 atoms): 8 s on 4 vCPUs (AMD EPYC).", "The learned potential PET-OMat, screening and relaxations of candidate slabs, 3 runs (at most 128 atoms): from 46 s (1 face) to 2.3 min (7 faces) on 16 vCPUs, summing to 4.1 min.", "r²SCAN relaxation in a fixed cell (25 atoms, 12 k-points, cell with vacuum, 5 steps): 52 s on 4 vCPUs (Intel Xeon 6975P-C).", "r²SCAN single point, 3 runs: from 10 s (5 atoms, 330 k-points) to 1.7 min (25 atoms, 30 k-points, cell with vacuum) on 4 vCPUs (Intel Xeon), summing to 2.2 min.", "r²SCAN relaxation in a fixed cell, 11 runs (cell with vacuum): from 20 s (30 atoms, 8 k-points, 5 steps) to 4.9 min (90 atoms, 16 k-points, 7 steps) on 16 vCPUs (AMD EPYC), summing to 16 min.", "r²SCAN single point, 14 runs: from 21 s (30 atoms, 18 k-points, cell with vacuum) to 4.5 min (90 atoms, 36 k-points, cell with vacuum) on 16 vCPUs (AMD EPYC), summing to 21 min.", "r²SCAN single point, 10 runs: from 6 s (5 atoms, 150 k-points) to 56 s (30 atoms, 18 k-points, cell with vacuum) on 4 vCPUs (AMD EPYC), summing to 3.9 min.", "r²SCAN single point with band energies, 5 runs (cell with vacuum): from 55 s (35 atoms, 30 k-points, bands at 22 k-points) to 5.6 min (90 atoms, 36 k-points, bands at 13 k-points) on 16 vCPUs (AMD EPYC), summing to 13 min.", "r²SCAN single point with band energies, 2 runs (5 atoms, bands at 1 k-point): 5 s (128 k-points) and 5 s (5×5×5 k-mesh) on 4 vCPUs (AMD EPYC).", "HSE06 single point (5 atoms, 128 k-points): 7 s on 16 vCPUs (AMD EPYC).", "HSE06 single point (30 atoms, 10 k-points, cell with vacuum): 1.7 min on 16 vCPUs (AMD EPYC).", "Together these used 15 vCPU-hours.", "These runs were for 6 cuts of its faces together."]}}